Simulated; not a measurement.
{"formula": "TbRu4P12", "space_group": "Im-3", "property": "relaxed structure and formation energy", "method": {"name": "r²SCAN", "program": "our DFT code", "known_error": "On compounds of trivalent lanthanides with 4f in the core in our tests, it missed measured volumes by 1.5% and five formation enthalpies by 0.1 eV per atom on average. Its competing phases and elements may have used one too. Put on one zero, their energies agreed within 0.13 meV per atom in nine of ten, but about one magnetic run in fifty ended in another state."}, "notes": ["A learned potential took the relaxation's first steps, and DFT finished it. No distortion of lower symmetry was looked for, except any that an order of spins or orbitals brings, so the crystal may be unstable against one.", "The hull is built from a list of measured and predicted phases of these elements, in the same method. Most of those were relaxed by a learned potential and then loosely by DFT, which in a few left the potential's cell as it was.", "The states at the Fermi level are averaged over about 0.1 eV.", "Our list of phases has no other structure of this formula, so none was compared.", "Tb is calculated as trivalent, with its 4f electrons held in the core, so their moment and levels are left out. Its PAW file is pslibrary's, regenerated with an added f projector that was set by agreement with VASP.", "Holding 4f in the core leaves false steps in formation energy from one lanthanide to the next. The energy above the hull mostly cancels these steps. A frozen 4f shell overstates the lanthanides' contraction. In our r²SCAN tests against measured cells, insulators' volumes were typically 2% too large with Pr or Nd and 1 to 2% too small with Dy to Tm, against 0.5% too large with Y, La or Lu."], "structure": {"cell": {"a": 8.051}, "sites": [["Tb", "2a", 0, 0, 0], ["Ru", "8c", 0.25, 0.25, 0.25], ["P", "24g", 0, 0.1427, 0.357]], "relaxed_in": "r²SCAN", "before_relaxation": {"source": "a calculated one from the Materials Project", "space_group": "Im-3", "cell": {"a": 8.082}, "sites": [["Tb", "2a", 0, 0, 0], ["Ru", "8c", 0.25, 0.25, 0.25], ["P", "24g", 0, 0.1429, 0.3571]]}}, "values": {"formation_energy_eV_per_atom": -0.728, "energy_above_hull_meV_per_atom": 42, "band_gap_eV": 0.0, "states_at_fermi_level_per_eV_per_atom": 0.24, "unenhanced_sommerfeld_coefficient_mJ_per_K2_per_mol_of_atoms": 0.57, "density_g_per_cm3": 5.95, "volume_Å3_per_atom": 15.35, "magnetic_order_without_4f_moments": "none", "dimensions_of_bonding": 3, "is_polar": false, "nearest_neighbours_Å": {"P–P": 2.3, "Ru–P": 2.35, "Tb–P": 3.1}, "neighbours": {"Tb": "12 P at 3.10 Å and 8 Ru at 3.49 Å", "Ru": "6 P at 2.35 Å and 2 Tb at 3.49 Å [RuP₆ octahedron, angles 82 to 98°]", "P": "2 P at 2.30 Å, 2 Ru at 2.35 Å and 1 Tb at 3.10 Å"}, "lowest_mixture_of_other_formulas": [{"formula": "RuP3", "space_group": "P-1", "share_of_atoms": 0.706, "formation_energy_eV_per_atom": -0.606, "structure_is_from": "the Materials Project"}, {"formula": "RuP2", "space_group": "Pnnm", "share_of_atoms": 0.176, "formation_energy_eV_per_atom": -0.69, "structure_is_from": "the Materials Project"}, {"formula": "TbP", "space_group": "Fm-3m", "share_of_atoms": 0.118, "formation_energy_eV_per_atom": -1.874, "structure_is_from": "the Materials Project"}], "energy_above_that_mixture_meV_per_atom": 42}, "measured": ["The measured magnetic order of its Tb atoms is antiferromagnetic, at 4.2 K, by magnetic susceptibility and magnetisation, on a polycrystal (Sekine et al., Physical Review B, 2000). The calculation holds the 4f electrons of Tb in the core, and so leaves out their moments.", "The measured Néel temperature of its Tb atoms is 20 K, by magnetic susceptibility, on a polycrystal (Sekine et al., Physical Review B, 2000). The calculation holds the 4f electrons of Tb in the core, and so leaves out their moments.", "A real order can be non-collinear, or repeat over a longer distance than any of the few arrangements that are calculated."], "notes_on_the_results": {"notes": ["The formation energy is relative to hcp Tb (taken without spin, though weak 5d moments would lower it by about 20 meV per atom), hcp Ru and black P (measured enthalpies usually start from red P or else from white P, which lies higher).", "The relaxed crystal is itself among the listed phases, one from the Materials Project, and the Materials Project or the COD lists a sample in its space group.", "No moments survive from a start with parallel spins."]}, "run_times": {"relaxation_and_ground_state": ["The learned potential PET-OMat, first guess at the structure, which DFT may not use (17 atoms): 9 s on 4 vCPUs (AMD EPYC).", "Our DFT code, r²SCAN single point, 4 runs (17 atoms): from 6 s (5×5×5 k-mesh, light settings) to 14 s (7×7×7 k-mesh) on 4 vCPUs (AMD EPYC), summing to 44 s.", "Our DFT code, r²SCAN relaxation (17 atoms, 6×6×6 k-mesh, 5 steps): 9 s on 16 vCPUs (AMD EPYC).", "Our DFT code, r²SCAN single point with band energies (17 atoms, 6×6×6 k-mesh, bands at 57 k-points): 8 s on 16 vCPUs (AMD EPYC).", "Together these used 8.1 vCPU-minutes."]}}